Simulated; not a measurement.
{"formula": "Nb2Ru3Si2", "space_group": "R3m", "property": "infrared spectrum", "method": {"name": "r²SCAN, from the harmonic vibrations at Γ and the Born charges", "program": "dft", "known_error": "In our tests of r²SCAN on 200 measured infrared and Raman lines of 41 crystals, half of the frequencies were within 1.6% and nine in ten within 7%, soft ones worst, but no intensity was compared with a measurement."}, "notes": ["By symmetry, the optical modes are 6A1 + 6E, seen in both Raman and infrared spectra.", "Only a few kinds of bond are examined in naming a mode's motion, so it may also stretch others.", "The lines are at their harmonic, transverse frequencies. Stability away from Γ wasn't calculated. Intensities are areas, averaged over directions and for a mole of the formula as it's written. A relative one has the largest as 100. Brackets give the direction of the field that is absorbed. Only the main shares of the kinetic energy are given.", "The remaining notes are on the crystal's structure and ground state.", "In an intermetallic compound, boride, carbide or silicide of a transition metal, the gap in r²SCAN can be too wide as well as too narrow."], "caution": "Some of these results are doubtful; see the notes after them.", "values": {"infrared_active_lines": 12, "strongest_line_cm-1": null}, "structure": {"cell": {"a": 4.24, "c": 20.675}, "sites": [["Nb", "3a", 0, 0, 0], ["Nb", "3a", 0, 0, 0.4889], ["Ru", "3a", 0, 0, 0.1217], ["Ru", "3a", 0, 0, 0.6185], ["Ru", "3a", 0, 0, 0.871], ["Si", "3a", 0, 0, 0.2504], ["Si", "3a", 0, 0, 0.7412]], "relaxed_in": "r²SCAN", "starting_structure": "a calculated one from the Open Quantum Materials Database"}, "ground_state": {"method": "r²SCAN", "program": "dft", "energy_above_hull_meV_per_atom": 45, "magnetic_order": "none"}, "notes_on_the_results": {"notes": ["In r²SCAN the gap is only 0.24 eV, under the 0.3 eV that we ask of an infrared spectrum. So the spectrum's numbers are only as calculated, and none but the number of lines counts as a value.", "The second strongest line, at 191 cm⁻¹, is 92% as strong as the strongest, so a small error could make them change places.", "The Born charges, as means over directions and each element's atoms, are 6.60 for Nb, −6.67 for Ru and 3.40 for Si. A line's dipole needn't follow from the mean Born charges, since their principal values run from 4.94 to 8.23 for Nb, from −7.89 to −4.10 for Ru and from 2.56 to 4.32 for Si."]}, "run_times": {"this_property": ["r²SCAN DFPT Γ-point phonons, permittivity and Born charges with their ground state (7 atoms, 392 k-points, further k-points of its own for the field's response): 55 s on 16 vCPUs (Intel Xeon)."]}}